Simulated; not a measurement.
{"formula": "Rb2SiTeSeS", "space_group": "C2/m", "property": "band gap", "method": {"name": "HSE06, without phonons or spin–orbit coupling, but for the values that name the coupling", "program": "dft", "known_error": "In our tests on 150 semiconductors to which it gave 1 to 4 eV, HSE06 missed the measured gap by 0.3 eV on average, and was up to about 1 eV too narrow in ionic ones."}, "notes": ["The change that spin–orbit coupling makes to the gap is from HSE06 made self-consistent with it.", "In our tests on 16 gaps under 4 eV, HSE06 with the coupling was 0.2 eV narrower than measured on average, and it can be 1 eV narrower in an ionic crystal.", "Coordinates of k are in the reciprocal axes of the conventional cell."], "values": {"band_gap_eV": 3.02, "gap_type": "direct", "valence_top_at": "zone-boundary point k = (1, 0, −0.5)", "conduction_bottom_at": "zone-boundary point k = (1, 0, −0.5)", "least_direct_gap_eV": 3.02, "band_gap_with_spin_orbit_eV": 2.89, "least_direct_gap_with_spin_orbit_eV": 2.89}, "structure": {"cell": {"a": 14.459, "b": 7.171, "c": 10.12, "beta": 126.98}, "sites": [["Rb", "4i", 0.0882, 0, 0.3449], ["Rb", "4i", 0.3193, 0, 0.2064], ["Si", "4i", 0.3913, 0, 0.8277], ["Te", "4i", 0.2001, 0, 0.771], ["Se", "4i", 0.3878, 0, 0.6058], ["S", "4g", 0, 0.2741, 0]], "relaxed_in": "r²SCAN+rVV10", "starting_structure": "a calculated one from the Open Quantum Materials Database"}, "ground_state": {"method": "r²SCAN+rVV10", "program": "dft", "energy_above_hull_meV_per_atom": 12, "band_gap_eV": 2.45, "band_gap_with_spin_orbit_eV": 2.34, "magnetic_order": "none"}, "run_times": {"this_property": ["HSE06 single point with band energies (12 atoms, 30 k-points, bands at 5 k-points): 47 s on 16 vCPUs (Intel Xeon).", "HSE06 single point (12 atoms, 12 k-points): 23 s on 16 vCPUs (Intel Xeon).", "HSE06+SOC single point (12 atoms, 12 k-points): 37 s on 16 vCPUs (AMD EPYC).", "Together these used 29 vCPU-minutes."]}}